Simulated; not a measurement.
{"formula": "Cs2LiAlAs2", "space_group": "Ibam", "property": "spin–orbit splittings at the band edges", "method": {"name": "r²SCAN with spin–orbit coupling", "program": "dft", "known_error": "In our tests on 11 semiconductors with no atom heavier than tellurium, r²SCAN's split-off energies were typically 5% under the measured ones (in Carrier and Wei, arXiv:cond-mat/0403409), while its gaps are usually too narrow, and its spin splittings have had only one test against measurement (Sakano et al., arXiv:1205.3005)."}, "notes": ["The bands, and so the gap, were made self-consistent with spin–orbit coupling, with no atom moved.", "The crystal has an inversion, which with time reversal keeps every level twofold, so no band's spins are split.", "Coordinates of k are in the reciprocal axes of the conventional cell.", "The remaining notes are on the crystal's structure and ground state.", "The gap in r²SCAN+rVV10 is typically 20 to 30% too narrow, by our tests."], "caution": "The crystal's structure or ground state is in some doubt; see the notes after the results.", "values": {"r²SCAN_gap_without_the_coupling_eV": 1.76, "r²SCAN_gap_with_the_coupling_eV": 1.76, "valence_top_at": "near k = (0.44, 0.06, 0)", "conduction_bottom_at": "Γ", "valence_spin_splitting_meV": 0, "valence_spin_splitting_coefficient_α_eV_Å": 0, "conduction_spin_splitting_meV": 0, "conduction_spin_splitting_coefficient_α_eV_Å": 0}, "structure": {"cell": {"a": 6.459, "b": 16.613, "c": 6.363}, "sites": [["Cs", "8j", 0.2253, 0.1754, 0], ["Li", "4a", 0, 0, 0.25], ["Al", "4b", 0.5, 0, 0.25], ["As", "8j", 0.2211, 0.4198, 0]], "relaxed_in": "r²SCAN+rVV10", "starting_structure": "a calculated one, made by putting other elements into a structure from the Materials Project or the Crystallography Open Database and relaxing it with the learned potential PET-OMat"}, "ground_state": {"method": "r²SCAN+rVV10", "program": "dft", "energy_above_hull_meV_per_atom": 0, "magnetic_order": "none"}, "notes_on_the_results": {"notes": ["Without the coupling, neither edge is a threefold level that lies clear of the other bands, so no split-off energy is given.", "The remaining notes are on the crystal's structure and ground state.", "The crystal's strongest bonds, judged by their lengths, formed layers before its relaxation, and now form a three-dimensional network."]}, "run_times": {"this_property": ["r²SCAN single point, 2 runs (12 atoms): 9 s (32 k-points) and 12 s (120 k-points) on 4 vCPUs.", "r²SCAN single point with band energies (12 atoms, 32 k-points, bands at 61 k-points): 10 s on 16 vCPUs (AMD EPYC).", "r²SCAN single point with band energies (12 atoms, 32 k-points, bands at 11 k-points): 6 s on 4 vCPUs (AMD EPYC).", "r²SCAN+SOC single point with band energies (12 atoms, 32 k-points, with a search for the band edges over many further k-points): 9 s on 16 vCPUs (AMD EPYC).", "Together these used 6.9 vCPU-minutes."]}}